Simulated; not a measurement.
{"formula": "LaMnSi2", "space_group": "Cmcm", "property": "phonon-limited electrical resistivity", "method": {"name": "Harmonic phonons and their coupling to each spin's electrons by linear response in PBEsol, without spin–orbit coupling, and then the Boltzmann equation with the spins held in the ground state's order, whose result our own script scales to the converged plasma energies", "program": "dft", "known_error": "It leaves out magnons and disorder of the spins, and in our tests it gave 0.24 to 0.79 times the measured resistivities of seven magnets that are ordered at 300 K, and Fe's current a polarisation of 21%, against 77% measured in a film (arXiv:2412.20531)."}, "notes": ["The mesh of phonons stands for a supercell 12 Å wide.", "Magnons and disorder of the spins are left out. They add to the resistivity and mix the two spins' currents, the more so the nearer the ordering temperature is, which isn't calculated here.", "A magnet's phonons are interpolated plainly, with no correction from the mesh for the Fermi surface, which can put λ a fifth or more off.", "These numbers are for spins that are held in order, which can itself make directions differ. If the real crystal orders only below 300 K, or not at all, then at 300 K its current isn't polarised, and any disordered moments may scatter more than the phonons do.", "It's in PBEsol since the DFT code's linear response in r²SCAN doesn't take magnets.", "The remaining notes are on the crystal's structure and ground state.", "r²SCAN can give a metal moments that are too large, or that the real one lacks, and can choose the wrong order."], "caution": "Some of these results are doubtful; see the notes after them.", "values": {"resistivity_300K_microohm_cm": 260, "resistivity_by_axis_300K_microohm_cm": {"a": 240, "b": 640, "c": 180}, "current_weighted_mean_free_path_300K_nm": 1.4, "size_of_the_currents_spin_polarisation_percent": 0, "carriers_by_spin": {"each": {"plasma_energy_eV": 1.3, "states_at_fermi_level_per_eV_per_atom": 0.44, "electron_phonon_coupling_lambda": 0.88, "transport_electron_phonon_coupling": 0.86}}}, "structure": {"cell": {"a": 4.268, "b": 17.694, "c": 4.159}, "sites": [["La", "4c", 0, 0.0995, 0.25], ["Mn", "4c", 0, 0.7508, 0.25], ["Si", "4c", 0, 0.3272, 0.25], ["Si", "4c", 0, 0.4668, 0.25]], "relaxed_in": "r²SCAN", "starting_structure": "a measured one from the Crystallography Open Database"}, "ground_state": {"method": "r²SCAN", "program": "dft", "energy_above_hull_meV_per_atom": 0, "magnetic_order": "antiferromagnetic"}, "notes_on_the_results": {"notes": ["The values aren't for the structure given, but for the one to which it relaxes again in PBEsol, where its volume is 7.3% smaller and its atoms move by up to 0.13 Å. The moments within its atoms' spheres are 38% below the ground state's.", "The resistivity that is given without an axis is the inverse of the conductivity's mean over directions, any mean free path is a mean too, and each plasma energy a root mean square. The mean free path is so short that a real crystal's resistivity would begin to saturate.", "The two spins conduct alike along every direction, so the current isn't polarised.", "Any mean free path isn't scaled to the converged plasma energies, and its convergence wasn't checked. With an eighth of the points on the mesh for the Fermi surface, the resistivity differs by up to 4%. For any spin that carries much of the current, the full mesh's density of states is within 3% of the converged one. The phonons' own mesh wasn't refined. The phonons were calculated directly at none of the wavevectors that would double the magnetic cell, so an instability there could be missed."]}, "run_times": {"this_property": ["PBEsol single point (16 atoms, 32 k-points, spin-polarised): 11 s on 4 vCPUs (AMD EPYC).", "PBEsol single point (16 atoms, 288 k-points, spin-polarised): 16 s on 16 vCPUs (AMD EPYC).", "PBEsol relaxation (16 atoms, 140 k-points, spin-polarised, 7 steps): 24 s on 16 vCPUs (AMD EPYC).", "PBEsol DFPT electron–phonon coupling with its ground state and Boltzmann resistivity (16 atoms, 243 k-points, 9-point q-mesh, 4,608-point fine k- and q-mesh, spin-polarised): 2.0 h on 60 vCPUs (Intel Xeon).", "Together these used 123 vCPU-hours."]}}